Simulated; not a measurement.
{"formula": "Ca6Al7O16", "space_group": "I-43d", "property": "lattice thermal conductivity", "of": {"temperature_K": 300}, "method": {"name": "the phonons' Boltzmann equation with three-phonon, four-phonon and isotope scattering but none by electrons, and wave-like tunnelling between branches, on forces from r²SCAN", "program": "The DFT code, phono3py 4.13 and FourPhonon 1.3, with our own scripts for the force constants", "known_error": "In our test on six metals, against the lattice's part in published calculations that have the electrons' scattering, three came within 15% and three were about 2 to 4 times too high, and four carbides and nitrides that we checked for their high values were 4 to 9 times too high."}, "notes": ["The crystal is taken as perfectly ordered, and any mixing of its elements on one kind of site, as in a solid solution, would usually lower the conductivity, and greatly if their masses differ widely.", "The conductivity is a mean over directions, for the perfect lattice as it is at 0 K, whether or not that survives to this temperature.", "The force constants were fitted to the forces in 26 randomly displaced supercells, without the long-range forces of Born charges, which need a gap.", "In r²SCAN the crystal has no gap, or one of under 0.1 eV. Heat that electrons carry, which is most of a good metal's, is left out, and so is their scattering of phonons. In our test, InAs, InSb and black phosphorus, whose calculated gaps are under 0.1 eV, came within 13% of their measured conductivities. Cu, TiC and θ-TaN came within 15% of the lattice's part in published calculations that have that scattering, but W was 4 times as high. Al was about 2 to 3.5 times as high as published even without it. TiN, HfN, TaC and NbC, which were checked for their high values, were 4 to 9 times as high as published lattice parts.", "The strongest bonds set the cubic forces' share, which says little of a loosely held atom.", "The carriers' medians are weighted by the heat that each mode carries, and that of the free path needn't be the product of the other two. These medians follow whichever modes still carry the heat, so more scattering can raise them.", "Branches are counted from the lowest at each wavevector.", "The phonons' mesh has 125 wavevectors, and a listed mode's share of the heat is that of all its equivalent wavevectors together. The modes nearest Γ also stand for the longer waves that the mesh misses, so their shares, and those of the lowest frequencies, depend on the mesh.", "Tunnelling between branches is in the conductivity, and is left out of the shares of the heat and of the medians. Tunnelling isn't calculated again for any figure in grains, with one isotope or without four-phonon scattering.", "The grains' walls are taken to scatter every phonon.", "The heat capacity and the diffusivity too are the vibrations' alone.", "The supercells' electrons are smeared by 0.2 eV, which weakens any anomaly that comes from the Fermi surface.", "Wavevectors q are in the reciprocal axes of the conventional cell."], "values": {"conductivity_W_per_m_K": 4.5, "isotopically_pure_conductivity_W_per_m_K": 4.5, "conductivity_in_100_nm_grains_W_per_m_K": 2.8, "lattice_thermal_diffusivity_mm2_per_s": 2.2, "isochoric_heat_capacity_MJ_per_m3_K": 2.01, "heat_carriers": {"median_free_path_nm": 82, "median_speed_km_per_s": 4.3, "median_lifetime_ps": 12, "percent_of_heat_capacity_that_carries_half_the_heat": 0.27}, "frequency_below_which_heat_is_carried_cm-1": {"50%": 61, "90%": 107}, "percent_of_heat_by_frequency_cm-1": {"0 to 40": 31, "40 to 60": 13, "60 to 80": 35, "80 to 100": 6, "100 to 120": 6, "120 to 140": 2, "140 to 160": 1, "160 to 180": 1, "over 180": 4}, "percent_of_heat_by_branch": {"1": 36, "2": 28, "3": 25, "4": 2, "5": 1, "6": 1, "7 to 174": 9}, "modes_that_carry_the_most_heat": [{"branch": 1, "at": "q = (1/5, 1/5, 0)", "equivalent_wavevectors": 12, "frequency_cm-1": 35, "speed_km_per_s": 4.4, "lifetime_ps": 43, "percent_of_heat": 19.0}, {"branch": 3, "at": "q = (1/5, 1/5, 0)", "equivalent_wavevectors": 12, "frequency_cm-1": 64, "speed_km_per_s": 7.8, "lifetime_ps": 13, "percent_of_heat": 17.5}, {"branch": 2, "at": "q = (1/5, 1/5, 0)", "equivalent_wavevectors": 12, "frequency_cm-1": 36, "speed_km_per_s": 4.5, "lifetime_ps": 26, "percent_of_heat": 12.2}, {"branch": 1, "at": "q = (2/5, 1/5, 1/5)", "equivalent_wavevectors": 24, "frequency_cm-1": 60, "speed_km_per_s": 4.1, "lifetime_ps": 12, "percent_of_heat": 6.8}, {"branch": 2, "at": "q = (2/5, 1/5, 1/5)", "equivalent_wavevectors": 24, "frequency_cm-1": 61, "speed_km_per_s": 4.3, "lifetime_ps": 10, "percent_of_heat": 6.2}, {"branch": 1, "at": "q = (2/5, 0, 0)", "equivalent_wavevectors": 6, "frequency_cm-1": 49, "speed_km_per_s": 4.2, "lifetime_ps": 20, "percent_of_heat": 3.2}, {"branch": 2, "at": "q = (2/5, 0, 0)", "equivalent_wavevectors": 6, "frequency_cm-1": 49, "speed_km_per_s": 4.2, "lifetime_ps": 20, "percent_of_heat": 3.2}, {"branch": 1, "at": "q = (3/5, 1/5, 0)", "equivalent_wavevectors": 24, "frequency_cm-1": 75, "speed_km_per_s": 3.7, "lifetime_ps": 7.8, "percent_of_heat": 3.2}], "heat_capacity_weighted_anharmonic_linewidth_percent_of_frequency": 2.0, "cubic_forces_at_classical_thermal_displacements_percent_of_harmonic": 16, "four_phonon_percent_of_heat_carrying_phonons_scattering": 3, "tunnelling_percent_of_conductivity": 18}, "structure": {"cell": {"a": 11.996}, "sites": [["Ca", "24d", 0.1119, 0, 0.25], ["Al", "12a", 0.375, 0, 0.25], ["Al", "16c", 0.233, 0.233, 0.233], ["O", "16c", 0.0661, 0.0661, 0.0661], ["O", "48e", 0.0353, 0.0558, 0.65]], "relaxed_in": "r²SCAN", "starting_structure": "a calculated one from the Materials Project"}, "ground_state": {"method": "r²SCAN", "program": "dft", "energy_above_hull_meV_per_atom": 0, "magnetic_order": "none"}, "notes_on_the_results": {"notes": ["The conductivity would be 3% higher without four-phonon scattering, and unchanged in the relaxation-time approximation.", "Our own correction for the longest sound waves, which phono3py's mesh samples poorly, gives 20% of the conductivity.", "A separate calculation of its harmonic spectrum, by frozen waves, found no imaginary mode at its own wavevectors.", "The remaining notes are on the crystal's structure and ground state.", "The ground state's Fermi level lies about 0.9 eV above a gap of about 4.0 eV, with 2 electrons between them for every 58 atoms."]}, "run_times": {"this_property": ["Drawing of randomly displaced supercells: 4 s on 4 vCPUs (Intel Xeon).", "r²SCAN single point, 30 runs: from 63 s (232 atoms, 4 k-points) to 15 min (290 atoms, 2×2×2 k-mesh) on 16 vCPUs, summing to 94 min.", "phono3py and FourPhonon, phonon Boltzmann transport with three-phonon scattering and randomly sampled four-phonon processes, after a fit of force constants to given forces (58 atoms, 125 three-phonon q-points): 5.7 min on 16 vCPUs (Intel Xeon).", "Together these used 27 vCPU-hours."]}}